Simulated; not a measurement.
{"formula": "CoSbAs", "space_group": "P2_1/c", "property": "Bader charges", "method": {"name": "r²SCAN, with Bader's analysis of the density", "program": "our DFT code", "known_error": "In our tests on over 100 crystals, our DFT code's and VASP's mean charges of an element differed by 0.01 e in the median, and by about 0.3 e at most, in perchlorates, where our DFT code's match a calculation with all the electrons."}, "notes": ["A Bader charge is not an oxidation state: in a salt it's usually smaller, and in an alloy it also counts how the atoms share the space.", "Our own script averages the atoms' charges, and gives any maximum of the density on a bond between two like atoms of a non-metal or metalloid to those atoms.", "The values leave out spin–orbit coupling."], "caution": "The crystal's structure or ground state is in some doubt; see the notes after the results.", "values": {"mean_charges_e": {"Co": -0.05, "Sb": 0.31, "As": -0.26}, "mean_basin_volumes_Å3": {"Co": 12.0, "Sb": 21.7, "As": 18.9}}, "structure": {"cell": {"a": 6.181, "b": 6.107, "c": 6.209, "beta": 115.89}, "sites": [["Co", "4e", 0.2122, 0.01, 0.207], ["Sb", "4e", 0.3471, 0.6322, 0.1348], ["As", "4e", 0.1482, 0.1418, 0.8326]], "relaxed_in": "r²SCAN", "starting_structure": "a calculated one, made by putting other elements into a structure from the Materials Project or the Crystallography Open Database and relaxing it with the learned potential PET-OMat"}, "ground_state": {"method": "r²SCAN", "program": "our DFT code", "energy_above_hull_meV_per_atom": 0, "magnetic_order": "none"}, "notes_on_the_results": {"notes": ["The remaining notes are on the crystal's structure and ground state.", "In r²SCAN, a gap as narrow as this crystal's is often half the real one, or less."]}, "run_times": {"this_property": ["Our DFT code, r²SCAN single point with Bader charges (12 atoms, 180 k-points): 66 s on 4 vCPUs (Intel Xeon)."]}}